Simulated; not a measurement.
{"material": "amorphous Bi₅₇Si₃₁Zn₁₂ oxide", "family": "optical oxide films and glasses", "design": {"base": "Bi", "second": "Zn", "second_percent": 12, "third": "Si", "third_percent": 31, "fourth": null, "fourth_percent": 0}, "nominal_atomic_percent": {"Bi": 21.97, "O": 61.46, "Si": 11.95, "Zn": 4.62}, "method": "One cell of this glass, which learned potentials quenched from the melt and DFT then relaxed. One cell's values scatter about the glass's. Springs kept the hot anions from pairing. So fast a quench leaves more disorder than a real glass has, and the composition may really crystallise or unmix. VASP then calculated the cells in r²SCAN+rVV10 at one k-point, without spin. A cell counts as relaxed if no force is over 0.15 eV/Å. A learned potential proposes how the ions follow a strain or a field, and directions in which it slides are pinned. That can leave one cell's modulus a fifth too high. The moduli are Voigt's averages, an upper bound. Neighbours are counted within 1.32 times the cation's usual distance to its three nearest anions, and their means are over the cations. The mean bond length averages each kind of bond's median. The formation energy is from the elements' crystals and molecules, whose runs had their own cutoff and k-meshes, with no correction. The electrons' responses are plain r²SCAN's. The spectrum is of independent electrons on a finer mesh, with the empty bands raised by HSE06's shift. Tauc's line is fitted where α is 30,000 to 200,000 per cm, and no gap is given where it ends well below the cells' lowest transitions. The index is at 633 nm, from ε∞ in a finite field, with that spectrum's dispersion.", "check_against_measurements": {"summary": "Against measurements on dense films and bulk glasses of oxides and oxynitrides, this method's mean error, and its root-mean-square error in a change, were: density 1% low and 5% (45 cases); Young's modulus 18% low and 21% (29 cases); index 1% high and 3% (34 cases); dielectric constant κ 3% low and 37% (76 cases); Tauc gap 13% low and 23% (31 cases, and 1 with no value). Over amorphous materials of all sorts, they were 1% high and 2% for 50 bond lengths, and 1% high and 13% for 53 coordination numbers. No formation energy or thermal conductivity was compared.", "properties": {"density": {"bar": "met", "least_change_taken_as_resolved": "12%"}, "Young's modulus": {"bar": "missed, with an error in a change of 21% (23% among films), against a bar of 11% and 64% for predicting no change", "least_change_taken_as_resolved": "26%"}, "refractive index": {"bar": "missed, with an error in a change of 4.1% among films, against a bar of 3.5% and 19% for predicting no change", "least_change_taken_as_resolved": "7%"}, "dielectric constant κ": {"bar": "missed, with an error in a change of 37% (45% among films), against a bar of 15% and 90% for predicting no change", "least_change_taken_as_resolved": "57%"}, "Tauc gap": {"bar": "missed, with an error in a change of 23%, against a bar of 9% and 39% for predicting no change", "least_change_taken_as_resolved": "26%"}, "mean bond length": {"bar": "missed, with an error in a change of 2.7% among films, against a bar of 2% and 22% for predicting no change", "least_change_taken_as_resolved": "4%"}, "mean coordination number": {"bar": "missed, with an error in a change of 13% (15% among films), against a bar of 10% and 69% for predicting no change", "least_change_taken_as_resolved": "17%"}}}, "atoms_in_the_cell": {"Bi": 22, "O": 62, "Si": 12, "Zn": 5}, "density_g_per_cm3": 6.817, "youngs_modulus_gpa": 65.905, "mean_coordination": 5.0, "mean_bond_length_angstrom": 2.133, "formation_energy_ev_per_atom": -1.955, "bulk_modulus_gpa": 47.016, "shear_modulus_gpa": 26.021, "failures": [], "structure_from_the_learned_potential": {"cubic_cell_side_angstrom": 11.61, "positions_angstrom": {"Bi": [[8.472, 1.645, 0.282], [11.497, 5.127, 0.991], [6.418, 8.092, 0.247], [5.767, 11.232, 6.06], [7.878, 9.063, 3.771], [11.582, 8.707, 8.718], [3.186, 10.15, 10.641], [2.529, 3.755, 10.096], [5.373, 5.411, 3.483], [0.287, 5.182, 6.69], [8.353, 10.504, 9.419], [0.166, 8.812, 4.439], [9.325, 3.719, 3.471], [3.118, 9.703, 6.867], [3.664, 5.041, 6.711], [5.882, 4.289, 9.671], [3.203, 6.641, 0.595], [10.547, 0.322, 2.991], [9.078, 7.229, 6.508], [9.571, 9.626, 0.791], [6.259, 1.614, 3.114], [2.982, 2.861, 2.142]], "O": [[6.586, 6.013, 0.008], [4.189, 4.708, 11.014], [10.813, 2.15, 4.626], [10.351, 10.162, 10.022], [10.415, 3.466, 1.577], [10.41, 0.252, 0.744], [1.514, 10.741, 8.022], [7.132, 3.842, 7.387], [3.864, 0.885, 2.864], [9.762, 0.585, 7.112], [2.267, 5.893, 9.36], [6.258, 1.459, 0.907], [1.288, 3.591, 5.414], [2.034, 7.496, 3.006], [11.206, 7.35, 7.015], [9.823, 5.211, 6.067], [7.62, 3.695, 11.338], [4.353, 6.734, 5.215], [3.66, 2.119, 0.236], [7.886, 4.932, 2.142], [5.175, 8.975, 4.024], [4.657, 6.284, 8.182], [4.173, 3.61, 8.347], [1.513, 11.044, 11.59], [8.188, 8.115, 10.358], [3.678, 11.596, 5.365], [7.964, 10.768, 11.465], [8.717, 6.004, 8.76], [5.084, 3.349, 2.643], [6.911, 7.257, 5.076], [11.451, 9.744, 2.54], [8.466, 1.915, 2.585], [10.241, 3.063, 8.145], [1.405, 6.303, 5.234], [4.151, 7.532, 10.481], [0.89, 1.325, 6.648], [9.898, 9.569, 7.437], [8.857, 10.681, 2.618], [5.531, 1.974, 10.003], [3.047, 8.988, 0.896], [5.311, 8.913, 6.593], [9.003, 1.047, 9.526], [3.137, 5.106, 3.301], [9.739, 8.029, 4.469], [4.758, 11.341, 11.29], [10.828, 10.697, 5.155], [7.249, 2.882, 4.791], [10.695, 7.28, 10.026], [0.474, 5.328, 3.004], [7.929, 8.215, 1.707], [2.571, 1.414, 8.816], [9.136, 5.846, 11.468], [4.544, 11.085, 7.824], [5.192, 4.136, 5.579], [1.607, 1.189, 4.142], [2.397, 10.327, 3.427], [4.836, 7.069, 1.848], [1.684, 4.115, 0.551], [8.211, 10.57, 5.703], [2.766, 8.246, 8.407], [11.584, 1.011, 9.049], [5.709, 1.744, 6.706]], "Si": [[7.826, 5.084, 0.539], [6.393, 3.138, 6.154], [5.024, 1.322, 11.427], [9.684, 10.77, 6.325], [2.911, 0.167, 3.954], [10.094, 1.51, 8.409], [0.705, 2.106, 5.226], [1.799, 6.016, 3.671], [1.333, 0.743, 8.082], [3.483, 6.958, 9.092], [5.444, 7.944, 5.289], [9.158, 6.792, 10.104]], "Zn": [[8.92, 4.332, 7.73], [4.451, 1.538, 8.307], [11.496, 0.012, 10.791], [3.658, 8.672, 2.9], [1.52, 10.048, 1.647]]}}, "structure_relaxed_by_dft": {"cubic_cell_side_angstrom": 11.506, "positions_angstrom": {"Bi": [[8.486, 1.752, 0.335], [11.334, 5.084, 0.925], [6.282, 8.12, 0.215], [5.787, 11.066, 5.976], [7.78, 8.973, 3.707], [0.001, 8.66, 8.664], [3.181, 10.05, 10.506], [2.516, 3.587, 10.019], [5.408, 5.349, 3.395], [0.249, 5.165, 6.673], [8.234, 10.477, 9.332], [0.214, 8.714, 4.411], [9.241, 3.712, 3.523], [3.148, 9.577, 6.753], [3.584, 4.933, 6.602], [5.836, 4.278, 9.555], [3.153, 6.491, 0.561], [10.458, 0.319, 2.997], [8.948, 7.222, 6.449], [9.488, 9.543, 0.759], [6.213, 1.567, 3.093], [2.936, 2.827, 2.129]], "O": [[6.469, 6.029, 11.44], [4.131, 4.647, 10.949], [10.717, 2.22, 4.606], [10.246, 10.106, 9.946], [10.179, 3.429, 1.459], [10.334, 0.252, 0.758], [1.452, 10.601, 7.809], [7.038, 3.883, 7.333], [3.851, 0.821, 2.836], [9.697, 0.636, 7.052], [2.228, 5.77, 9.269], [6.247, 1.445, 0.918], [1.36, 3.614, 5.322], [1.921, 7.422, 2.944], [11.1, 7.303, 6.964], [9.691, 5.185, 6.001], [7.53, 3.725, 11.234], [4.272, 6.646, 5.185], [3.642, 2.071, 0.186], [7.652, 4.938, 2.168], [5.114, 8.887, 4.038], [4.619, 6.17, 8.094], [4.116, 3.5, 8.265], [1.533, 10.973, 11.484], [8.106, 8.123, 10.264], [3.618, 0.025, 5.376], [7.86, 10.694, 11.386], [8.615, 5.974, 8.734], [5.052, 3.308, 2.581], [6.853, 7.089, 4.979], [11.334, 9.659, 2.513], [8.412, 1.889, 2.621], [10.211, 3.113, 8.085], [1.364, 6.262, 5.176], [4.094, 7.462, 10.355], [0.942, 1.406, 6.604], [9.807, 9.5, 7.394], [8.74, 10.604, 2.606], [5.57, 1.938, 9.9], [3.042, 8.902, 0.875], [5.365, 8.752, 6.59], [8.934, 1.121, 9.46], [3.057, 5.053, 3.181], [9.647, 7.952, 4.432], [4.793, 11.192, 11.184], [10.743, 10.628, 5.118], [7.278, 2.925, 4.746], [10.62, 7.219, 10.008], [0.361, 5.241, 2.979], [7.81, 8.147, 1.683], [2.612, 1.244, 8.804], [9.016, 5.882, 11.462], [4.584, 10.93, 7.78], [5.113, 3.998, 5.487], [1.576, 1.183, 4.074], [2.356, 10.188, 3.46], [4.793, 6.996, 1.836], [1.635, 4.024, 0.555], [8.121, 10.512, 5.701], [2.688, 8.119, 8.284], [0.013, 1.023, 8.965], [5.809, 1.671, 6.652]], "Si": [[7.673, 5.11, 0.56], [6.372, 3.111, 6.092], [5.036, 1.286, 11.31], [9.612, 10.707, 6.289], [2.883, 0.147, 3.942], [10.036, 1.554, 8.346], [0.736, 2.144, 5.164], [1.715, 5.927, 3.609], [1.352, 0.705, 7.991], [3.43, 6.847, 8.982], [5.403, 7.805, 5.268], [9.065, 6.782, 10.061]], "Zn": [[8.829, 4.33, 7.689], [4.487, 1.467, 8.221], [11.416, 0.049, 10.701], [3.623, 8.542, 2.861], [1.516, 9.939, 1.625]]}}, "run_times": ["melt and quench on the learned potential PET-MAD-S 1.6 (with VASP's single points, to correct its pressure), 6 runs (99 to 101 atoms): 6,184 to 8,108 s each on 4 vCPUs (AMD EPYC).", "r²SCAN+rVV10 relaxation in VASP, 6 runs (99 to 101 atoms): 713 to 4,431 s each on 16 vCPUs (AMD EPYC, Intel Xeon).", "r²SCAN response to a field in VASP, 4 runs (99 to 101 atoms): 1,174 to 5,315 s each on 16 vCPUs (AMD EPYC, Intel Xeon).", "a step, with no result, 4 runs: 2,147 to 3,310 s each on 16 vCPUs (AMD EPYC, Intel Xeon).", "r²SCAN+rVV10 elastic constants in VASP, 6 runs (99 to 101 atoms): 1,203 to 3,051 s each on 16 vCPUs (AMD EPYC, Intel Xeon).", "HSE06 levels in VASP, 4 runs (99 to 101 atoms): 155 to 356 s each on 16 vCPUs (AMD EPYC, Intel Xeon).", "r²SCAN optical spectrum in VASP, 4 runs (99 to 101 atoms): 463 to 937 s each on 16 vCPUs (AMD EPYC, Intel Xeon).", "r²SCAN+rVV10 force constants in VASP, 2 runs (99 to 101 atoms): 776 to 825 s each on 16 vCPUs (AMD EPYC)."]}